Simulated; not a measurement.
{"formula": "WNBr3", "space_group": "P-1", "property": "electric field gradients and quadrupole couplings", "method": {"name": "r²SCAN+rVV10", "program": "dft", "known_error": "In our tests on 74 crystals, 83 quadrupole couplings of various elements lay typically 10% from the measured ones, and within 25% four times in five, though small ones can be far off."}, "notes": ["The gradients are for atoms at rest. Vzz is the tensor's principal value of largest size. A coupling is the size of eQVzz/h, for the isotope's tabulated quadrupole moment Q (Stone, IAEA, INDC(NDS)-0833, 2021). A site's number counts its element's sites in the structure's order.", "Spin–orbit coupling is left out, which can move the gradients at and beside W. In our tests it moved some heavy elements' by next to nothing, and Bi's in Bi₂Se₃ by over half.", "We haven't compared a gradient at W1 and W2 with measurement, so the known error doesn't cover it.", "The remaining notes are on the crystal's structure and ground state.", "The gap of a halide in r²SCAN+rVV10 is typically 25 to 35% too narrow, by our tests."], "values": {"sites": {"W1": {"Vzz_1e21_V_per_m2": -11.7, "asymmetry": 0.04}, "W2": {"Vzz_1e21_V_per_m2": -20.5, "asymmetry": 0.45}, "N1": {"Vzz_1e21_V_per_m2": -2.81, "asymmetry": 0.73, "isotope": "14N", "quadrupole_coupling_size_MHz": 1.39, "highest_NQR_line_MHz": 1.3}, "N2": {"Vzz_1e21_V_per_m2": -3.14, "asymmetry": 0.22, "isotope": "14N", "quadrupole_coupling_size_MHz": 1.55, "highest_NQR_line_MHz": 1.25}, "Br1": {"Vzz_1e21_V_per_m2": 24.2, "asymmetry": 0.67, "Vzz_axis": "towards a neighbouring W", "isotope": "79Br", "quadrupole_coupling_size_MHz": 181, "highest_NQR_line_MHz": 96.9}, "Br2": {"Vzz_1e21_V_per_m2": 24.3, "asymmetry": 0.34, "Vzz_axis": "towards a neighbouring W", "isotope": "79Br", "quadrupole_coupling_size_MHz": 181, "highest_NQR_line_MHz": 92.3}, "Br3": {"Vzz_1e21_V_per_m2": 22.2, "asymmetry": 0.45, "Vzz_axis": "towards a neighbouring W", "isotope": "79Br", "quadrupole_coupling_size_MHz": 166, "highest_NQR_line_MHz": 85.8}, "Br4": {"Vzz_1e21_V_per_m2": 24.4, "asymmetry": 0.44, "Vzz_axis": "towards a neighbouring W", "isotope": "79Br", "quadrupole_coupling_size_MHz": 182, "highest_NQR_line_MHz": 94.0}, "Br5": {"Vzz_1e21_V_per_m2": 25.4, "asymmetry": 0.2, "Vzz_axis": "towards a neighbouring W", "isotope": "79Br", "quadrupole_coupling_size_MHz": 189, "highest_NQR_line_MHz": 95.3}, "Br6": {"Vzz_1e21_V_per_m2": 24.7, "asymmetry": 0.5, "Vzz_axis": "towards a neighbouring W", "isotope": "79Br", "quadrupole_coupling_size_MHz": 185, "highest_NQR_line_MHz": 96.2}}}, "structure": {"cell": {"a": 8.389, "b": 8.293, "c": 9.264, "alpha": 105.95, "beta": 99.29, "gamma": 111.3}, "sites": [["W", "2i", 0.0536, 0.0143, 0.2353], ["W", "2i", 0.3458, 0.1249, 0.6228], ["N", "2i", 0.1624, 0.0554, 0.6902], ["N", "2i", 0.2197, 0.066, 0.3999], ["Br", "2i", 0.0416, 0.3214, 0.8743], ["Br", "2i", 0.0523, 0.321, 0.2976], ["Br", "2i", 0.2393, 0.0779, 0.0537], ["Br", "2i", 0.3438, 0.8067, 0.5266], ["Br", "2i", 0.3909, 0.4437, 0.6638], ["Br", "2i", 0.415, 0.7727, 0.1378]], "relaxed_in": "r²SCAN+rVV10", "starting_structure": "a guess, made by putting other elements into another crystal's structure, and relaxing or resizing it with learned potentials"}, "ground_state": {"method": "r²SCAN+rVV10", "program": "dft", "energy_above_hull_meV_per_atom": 0, "magnetic_order": "none"}, "notes_on_the_results": {"notes": ["By Löwdin's projections, Br4's p orbital along the axis of Vzz holds 1.63 electrons, and the two across it 1.84 each on average; Br5's p orbital along the axis of Vzz holds 1.59 electrons, and the two across it 1.82 each on average; Br6's p orbital along the axis of Vzz holds 1.61 electrons, and the two across it 1.83 each on average. These counts move charge from anions to cations, so they compare only between sites with like neighbours, and to about 0.03 electron. In our tests such counts followed large changes of a gradient, but not always those of about 10%."]}, "run_times": {"this_property": ["r²SCAN+rVV10 single point with electric field gradients (20 atoms, 80 k-points): 23 s on 16 vCPUs (Intel Xeon).", "r²SCAN+rVV10 single point (20 atoms, 80 k-points): 38 s on 16 vCPUs (Intel Xeon).", "Together these used 16 vCPU-minutes."]}}